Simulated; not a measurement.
{"reaction": "[NbO(OH)₃(H₂O)₂] + C₁₀H₁₆N₂O₈ ⇌ [NbO(C₁₀H₁₃N₂O₈)(H₂O)] + 4 H₂O", "what": "Exchange of hydroxide, oxide or water for C₁₀H₁₆N₂O₈, to give Nb(V) with 1 × ethylenediaminetetraacetate, at a net charge of 0", "ligand": {"name": "ethylenediaminetetraacetate", "as_a_neutral_molecule": "C₁₀H₁₆N₂O₈", "SMILES_without_its_movable_protons,_and_with_its_donors_numbered": "[O-:3]C(=[O:7])C[N:1](CC([O-:4])=[O:8])CC[N:2](CC([O-:5])=[O:9])CC([O-:6])=[O:10]"}, "about": "An equilibrium in water at 25 °C and infinite dilution, of the sort that decides what wet etches, cleans and polishes dissolve and keep in solution. A complex here has one central atom, and is given in its lowest form found, with whatever number of bound waters that has. Ions and ligands are crossed to fill series, so many of these species would really precipitate, polymerise or react further, or form too slowly to be seen, and none of that is considered.", "series": ["Exchange of hydroxide, oxide or water for C₁₀H₁₆N₂O₈, to give M(V) with 1 × ethylenediaminetetraacetate, at a net charge of 0", "Exchange of hydroxide, oxide or water for L, with a charge of 0, to give Nb(V) with 1 × L, at a net charge of 0", "Exchange of hydroxide, oxide or water for C₁₀H₁₆N₂O₈, to give Nb(V) with n × ethylenediaminetetraacetate, at a net charge of 0", "Exchange of hydroxide, oxide or water for C₁₀H₁₆N₂O₈, to give Nb(V) with 1 × ethylenediaminetetraacetate, at a net charge of q"], "method": {"solvent": "There are two models of the water, both inside a continuum. The fuller one gives each solute 12 explicit outer waters, beyond any that are bound to its centre. The other has no outer waters. The continuum has no hydrogen bonds, and hydrates small or highly charged ions too weakly, so without outer waters a reaction that neutralises charge is often too favourable by many powers of ten.", "structures": "The learned potential OrbMol-v2, with a cheap continuum and corrections from DFT, searched the number of bound waters, the donors, the protons' places, the shape and the conformation. The lowest forms were then relaxed in B3LYP-D4 by PySCF, in C-PCM water with SMD's radii, with def2-SVP on H to F, def2-TZVP on heavier atoms (less the main groups' f functions), and diffuse functions on N, chalcogens and halogens. They were ranked by their free energy in ωB97M-V, the main method, less 8 kJ/mol for each bound water, which is our estimate of its gain from outer waters. The lowest was given outer waters, as were any close second and any likely form with one or two more bound waters, which may last only among outer ones. The lowest of those was then taken, by that method and the potential's vibrations, or by DFT's own where those were in doubt. It's used in every method. The model with no outer waters uses the form from which that cluster was begun, which needn't be its own lowest. Except under its clusters, a species is described below as it is with no outer waters.", "outer_waters": "The learned potential searched about 250 arrangements of the outer waters on that form, and B3LYP-D4 relaxed the whole of the likeliest cluster in which the solute keeps its protons and ligands. Its vibrations are from one-sided differences of DFT's forces, less the potential's estimate of their anharmonic error. A solute X has the chemical potential of X(H₂O)₁₂, less that of (H₂O)₁₂ at a twelfth of the liquid's concentration. One minimum so stands for the liquid's many arrangements. Bound waters may come off as it relaxes, which leaves more than 12 outer ones, and those further ones are subtracted at water's own chemical potential. The solute's conformation isn't searched again among the waters, so it may keep an inner hydrogen bond that they would really open. A free ligand, or an ion with only water's ligands, usually has the mean of two or three independent searches. Any CCSD(T) value with outer waters is ωB97M-V's, plus what CCSD(T) changes in the reaction without them, in which each proton is for this counted as H₃O⁺ less H₂O. There is none if a species has another form among the waters.", "free_energies": "All methods share the terms for nuclear motion: a rigid rotor with B3LYP-D4's unscaled harmonic vibrations, from differences of its forces, with Grimme's free-rotor entropy for modes under about 100 cm⁻¹. Small imaginary wavenumbers, which waters' nearly free turns often give, count as real. The terms include the spin's multiplicity and the symmetry number, which for a complex and its clusters is that of its donors on the nearest ideal polyhedron, halved if it's chiral and its ligand isn't. A linear complex has the whole molecule's, if that is larger. Other forms, conformers and orbital degeneracy aren't counted. Solutes are at 1 mol/L, and water is the pure liquid.", "stand_ins": "So it searched again, with a closed-shell element standing in for the centre, for the outer waters of [NbO(OH)₃(H₂O)₂], and for the outer waters of [NbO(C₁₀H₁₃N₂O₈)(H₂O)]. DFT relaxed both results with the real element, and the second was taken if it was clearly lower or a new form.", "open_forms": "Where one of the free ligand's lowest forms was closed by a hydrogen bond from an acidic OH, its open conformers were searched too, and the lowest was also given outer waters, unless it lay far higher.", "energies": "Final energies are single points by PySCF, in the def2-TZVPD basis with density fitting, in SMD's continuum of water at 25 °C, with SMD18's radii for Br and I and at least 2 Å for each metal. Elements past Kr have def2's scalar-relativistic core potentials, and there is no other relativity, no spin–orbit coupling and no counterpoise correction. The second continuum is C-PCM, with 1.2 times the van der Waals radii (1.32 Å for H, and at least 2.4 Å for metals) and no surface tensions. The values in a vacuum are on the same structures. There most ions with two or more negative charges don't bind their last electrons, which only the basis holds in.", "water": "With outer waters, a water molecule's chemical potential is the step from (H₂O)₁₂ to (H₂O)₁₃, by the means of about 16 searches of each. Without them, it's that of one molecule in the continuum, at 55.34 mol/L.", "properties": "Charges, spins and Wiberg's bond orders are of ωB97M-V's orbitals in SMD, in intrinsic atomic orbitals that are built on the free atoms' Hartree–Fock orbitals. The frontier levels are that calculation's too, where the lowest empty one is often a diffuse state, and the dipole is about the centre of mass.", "tests": "Of 464 species that were searched again with twice the starts, 13 came out over 14 kJ/mol lower with outer waters, which is 2.5 powers of ten in a constant, and 13 as much higher. The largest fall was 25 kJ/mol. Of 925 searches of outer waters on ions that had several, 1 ended over 25 kJ/mol above their middle one, or the lower of two. Such a stray is left out, but wouldn't be noticed in a complex with a ligand, which nearly always has only one. In 189 reactions with no outer waters, ωB97M-V/def2-QZVPPD was 2.9 kJ/mol from the main method on average (4.2% of their free energies' mean size). In 189 reactions with no outer waters, ωB97M-V by Psi4 was 0.9 kJ/mol from the main method on average (1.3% of their free energies' mean size).", "runs": "The runs below include those on rival forms, whose warnings needn't apply to the forms that are used."}, "results": [{"model": "with 12 outer waters", "equation": "[NbO(OH)₃(H₂O)₂] + C₁₀H₁₆N₂O₈ ⇌ [NbO(C₁₀H₁₃N₂O₈)(H₂O)] + 4 H₂O", "known_error": "We found too few measured constants of this sort to check it. As a rough guide, this is the check of our binding constants. Against 553 binding constants that were measured, or follow from measured constants, ωB97M-V's values with 12 outer waters were 2.5 powers of ten off on average (50% of their mean size), with a mean error of +1.8.", "scatter": "Independent searches of one solute's outer waters scatter by about 6 kJ/mol, which here is a standard deviation of about 1.4 in the value.", "log₁₀ K of exchange": {"ωB97M-V": 9.7, "PBE0-D3(BJ)": 11.4, "r²SCAN-D4": 7.7}, "agreement": "The 3 methods agree in sign, and span 3.7, or 38% of ωB97M-V's value. They share the structures and the model of the water, whose errors aren't in that spread."}, {"model": "with no outer waters", "equation": "[NbO(OH)₃(H₂O)₂] + C₁₀H₁₆N₂O₈ ⇌ [NbO(C₁₀H₁₃N₂O₈)(H₂O)] + 4 H₂O", "known_error": "We found too few measured constants of this sort to check it. As a rough guide, this is the check of our binding constants. Against 553 binding constants that were measured, or follow from measured constants, ωB97M-V's values with no outer waters were 9.3 powers of ten off on average (185% of their mean size), with a mean error of +9.3.", "log₁₀ K of exchange": {"ωB97M-V": 15.7, "PBE0-D3(BJ)": 15.5, "r²SCAN-D4": 13.0, "LC-ωPBE-D3(BJ)": 17.6}, "agreement": "The 4 methods agree in sign, and span 4.6, or 29% of ωB97M-V's value. They share the structures and the model of the water, whose errors aren't in that spread.", "in_another_continuum": {"ωB97M-V in C-PCM": 19.1}}], "free_energy's_parts_kJ_per_mol": {"ωB97M-V energy in a vacuum": -160.0, "ωB97M-V SMD solvation": 127.0, "B3LYP-D4 nuclear motion, with spin and symmetry": -56.3, "total with no outer waters": -89.4, "ωB97M-V change to the model with outer waters": 34.0, "total with 12 outer waters": -55.3}, "species": [{"species": "[NbO(OH)₃(H₂O)₂]", "spin": "singlet", "coordination_number": 6, "shape": "distorted octahedral", "opposite_each_other": ["H₂O and O", "H₂O and OH"], "bonds_to_the_centre": [{"donor": "O", "B3LYP-D4_lengths_Å": [1.738], "ωB97M-V_bond_orders": [1.81]}, {"donor": "OH", "B3LYP-D4_lengths_Å": [1.953, 1.971, 1.981], "ωB97M-V_bond_orders": [0.82, 0.78, 0.74]}, {"donor": "H₂O", "B3LYP-D4_lengths_Å": [2.306, 2.452], "ωB97M-V_bond_orders": [0.26, 0.17]}], "ωB97M-V_charges_e": {"Nb": 1.81, "OH, on average": -0.46, "O": -0.71, "H₂O, on average": 0.14}, "most_positive_proton": {"on": "O", "ωB97M-V_charge_e": 0.436, "B3LYP-D4_bond_length_Å": 0.971}, "ωB97M-V_levels_eV": {"highest filled": -10.739, "lowest empty": 0.61}, "ωB97M-V_dipole_D": 14.26, "ωB97M-V_SMD_solvation_energy_kJ_per_mol": -180.0, "B3LYP-D4_zero_point_energy_kJ_per_mol": 235.9, "symmetry_number": 1, "searched": {"relaxations by the learned potential": 264, "constitutions ranked by DFT": 18, "forms that DFT began to relax": 6}, "other_forms": [{"form": "[NbO(OH)₃(H₂O)]", "spin": "singlet", "shape": "trigonal bipyramidal", "donors": {"O": 1, "OH": 3, "H₂O": 1}, "free_energy_above_it_with_no_outer_waters_kJ_per_mol": {"ωB97M-V": -0.7, "PBE0-D3(BJ)": -6.0, "r²SCAN-D4": 1.4, "LC-ωPBE-D3(BJ)": -3.2}}, {"form": "[NbO(OH)₃]", "spin": "singlet", "shape": "tetrahedral", "donors": {"OH": 3, "O": 1}, "free_energy_above_it_with_no_outer_waters_kJ_per_mol": {"ωB97M-V": -1.9, "PBE0-D3(BJ)": -12.2, "r²SCAN-D4": 1.2, "LC-ωPBE-D3(BJ)": -9.0}}], "forms_compared_with_outer_waters": {"about": "Each is from its own search, and as DFT left it. Their free energies are by ωB97M-V and the learned potential's vibrations, and are unsure by about 10 kJ/mol. ", "forms": [{"form": "[NbO(OH)₃(H₂O)₂]", "spin": "singlet", "shape": "octahedral", "donors": {"OH": 3, "O": 1, "H₂O": 2}, "free_energy_kJ_per_mol": 0}, {"form": "[NbO(OH)₃(H₂O)]", "spin": "singlet", "shape": "trigonal bipyramidal", "donors": {"OH": 3, "O": 1, "H₂O": 1}, "free_energy_kJ_per_mol": 29}]}, "its_clusters_with_outer_waters": [{"hydrogen_bonds_given_to_the_outer_waters": 7, "hydrogen_bonds_taken_from_them": 5, "ωB97M-V_charge_on_them_e": 0.13, "B3LYP-D4_bonds_to_the_centre_Å": {"O": [1.759], "OH": [1.932, 1.984, 1.989], "H₂O": [2.206, 2.498]}, "ωB97M-V_chemical_potential_less_that_with_no_outer_waters_kJ_per_mol": -8.4}, {"hydrogen_bonds_given_to_the_outer_waters": 7, "hydrogen_bonds_taken_from_them": 6, "ωB97M-V_charge_on_them_e": 0.07, "B3LYP-D4_bonds_to_the_centre_Å": {"O": [1.76], "OH": [1.939, 1.961, 2.013], "H₂O": [2.227, 2.421]}, "ωB97M-V_chemical_potential_less_that_with_no_outer_waters_kJ_per_mol": 0.2}]}, {"species": "C₁₀H₁₆N₂O₈", "spin": "singlet", "the_ligands'_movable_protons_are_on": {"carboxyl O": 2, "amine N": 2}, "most_positive_proton": {"on": "O", "ωB97M-V_charge_e": 0.439, "B3LYP-D4_bond_length_Å": 0.977}, "ωB97M-V_most_negative_donor's_charge_e": -0.73, "ωB97M-V_levels_eV": {"highest filled": -10.02, "lowest empty": 0.811}, "ωB97M-V_dipole_D": 15.64, "ωB97M-V_SMD_solvation_energy_kJ_per_mol": -289.6, "B3LYP-D4_zero_point_energy_kJ_per_mol": 751.2, "symmetry_number": 1, "searched": {"relaxations by the learned potential": 1056, "constitutions ranked by DFT": 9, "forms that DFT began to relax": 18}, "other_forms": [{"form": "C₁₀H₁₆N₂O₈", "spin": "singlet", "the_ligands'_movable_protons_are_on": {"carboxyl O": 2, "amine N": 2}, "conformation": "closed by a hydrogen bond from an acidic OH to another of its oxygens", "free_energy_above_it_with_no_outer_waters_kJ_per_mol": {"ωB97M-V": 3.5, "PBE0-D3(BJ)": -7.3, "r²SCAN-D4": -4.8, "LC-ωPBE-D3(BJ)": -1.3}}], "forms_compared_with_outer_waters": {"about": "Each is from its own search, and as DFT left it. Their free energies are by ωB97M-V and the learned potential's vibrations, and are unsure by about 10 kJ/mol. ", "forms": [{"form": "C₁₀H₁₆N₂O₈", "spin": "singlet", "the_ligands'_movable_protons_are_on": {"carboxyl O": 2, "amine N": 2}, "free_energy_kJ_per_mol": 0}, {"form": "C₁₀H₁₆N₂O₈", "spin": "singlet", "the_ligands'_movable_protons_are_on": {"carboxyl O": 2, "amine N": 2}, "conformation": "closed by a hydrogen bond from an acidic OH to another of its oxygens", "free_energy_kJ_per_mol": 19}]}, "its_clusters_with_outer_waters": [{"hydrogen_bonds_given_to_the_outer_waters": 2, "hydrogen_bonds_taken_from_them": 9, "ωB97M-V_charge_on_them_e": -0.26, "ωB97M-V_chemical_potential_less_that_with_no_outer_waters_kJ_per_mol": -24.2}, {"hydrogen_bonds_given_to_the_outer_waters": 2, "hydrogen_bonds_taken_from_them": 7, "ωB97M-V_charge_on_them_e": -0.16, "ωB97M-V_chemical_potential_less_that_with_no_outer_waters_kJ_per_mol": -21.1}, {"hydrogen_bonds_given_to_the_outer_waters": 2, "hydrogen_bonds_taken_from_them": 6, "ωB97M-V_charge_on_them_e": -0.12, "ωB97M-V_chemical_potential_less_that_with_no_outer_waters_kJ_per_mol": -29.5}]}, {"species": "[NbO(C₁₀H₁₃N₂O₈)(H₂O)]", "spin": "singlet", "coordination_number": 7, "shape": "distorted pentagonal bipyramidal", "opposite_each_other": ["O and carboxyl O of C₁₀H₁₃N₂O₈"], "bonds_to_the_centre": [{"donor": "carboxyl O of C₁₀H₁₃N₂O₈", "B3LYP-D4_lengths_Å": [2.063, 2.081, 2.128], "ωB97M-V_bond_orders": [0.56, 0.54, 0.42]}, {"donor": "amine N of C₁₀H₁₃N₂O₈", "B3LYP-D4_lengths_Å": [2.343, 2.417], "ωB97M-V_bond_orders": [0.41, 0.37]}, {"donor": "O", "B3LYP-D4_lengths_Å": [1.742], "ωB97M-V_bond_orders": [1.75]}, {"donor": "H₂O", "B3LYP-D4_lengths_Å": [2.185], "ωB97M-V_bond_orders": [0.38]}], "ωB97M-V_charges_e": {"Nb": 1.76, "C₁₀H₁₃N₂O₈": -1.37, "O": -0.64, "H₂O": 0.24}, "the_ligands'_movable_protons_are_on": {"carboxyl O": 1}, "most_positive_proton": {"on": "O", "ωB97M-V_charge_e": 0.452, "B3LYP-D4_bond_length_Å": 0.973}, "ωB97M-V_levels_eV": {"highest filled": -10.489, "lowest empty": 0.23}, "ωB97M-V_dipole_D": 12.72, "ωB97M-V_SMD_solvation_energy_kJ_per_mol": -219.5, "B3LYP-D4_zero_point_energy_kJ_per_mol": 737.7, "symmetry_number": 0.5, "searched": {"relaxations by the learned potential": 396, "constitutions ranked by DFT": 32, "forms that DFT began to relax": 9}, "other_forms": [{"form": "[Nb(C₁₀H₁₂N₂O₈)(OH)]", "spin": "singlet", "shape": "pentagonal bipyramidal", "donors": {"carboxyl O of C₁₀H₁₂N₂O₈": 4, "amine N of C₁₀H₁₂N₂O₈": 2, "OH": 1}, "free_energy_above_it_with_no_outer_waters_kJ_per_mol": {"ωB97M-V": -11.1, "PBE0-D3(BJ)": -21.6, "r²SCAN-D4": -22.0, "LC-ωPBE-D3(BJ)": -13.5}}, {"form": "[Nb(C₁₀H₁₂N₂O₈)(OH)(H₂O)]", "spin": "singlet", "shape": "square antiprismatic", "donors": {"carboxyl O of C₁₀H₁₂N₂O₈": 4, "amine N of C₁₀H₁₂N₂O₈": 2, "OH": 1, "H₂O": 1}, "free_energy_above_it_with_no_outer_waters_kJ_per_mol": {"ωB97M-V": 5.1, "PBE0-D3(BJ)": 1.4, "r²SCAN-D4": -7.2, "LC-ωPBE-D3(BJ)": 7.1}}], "B3LYP-D4_harmonic_wavenumbers_cm⁻¹": "41 60 67 70 82 102 135 136 149 163 173 184 198 213 216 236 250 267 271 287 295 306 329 334 352 375 382 406 417 428 457 466 479 485 529 556 569 590 608 645 664 671 717 724 738 740 834 868 896 900 922 943 948 952 965 978 982 994 1016 1047 1066 1090 1111 1114 1180 1228 1246 1269 1279 1287 1294 1304 1316 1334 1337 1347 1358 1368 1372 1385 1413 1423 1432 1438 1448 1458 1472 1489 1539 1688 1714 1722 1766 3077 3080 3085 3086 3088 3090 3141 3144 3145 3150 3156 3174 3304 3714 3801", "B3LYP-D4_atoms_Å": "Nb 0.000 0.000 0.000; O 0.401 1.894 0.713; C 1.552 2.303 1.192; O 1.678 3.319 1.858; C 2.715 1.381 0.874; N 2.352 0.493 -0.256; C 2.677 1.164 -1.557; C 2.053 2.541 -1.806; O 0.854 2.585 -2.364; O 2.659 3.570 -1.565; C 3.127 -0.790 -0.226; C 2.361 -1.873 -0.951; N 1.045 -2.078 -0.282; C 0.115 -2.872 -1.119; C -1.299 -2.629 -0.616; O -1.428 -1.513 0.058; O -2.225 -3.393 -0.843; C 1.220 -2.749 1.042; C 1.192 -1.772 2.204; O 0.734 -0.598 1.905; O 1.541 -2.117 3.329; H 3.626 1.958 0.666; H 2.893 0.773 1.771; H 2.394 0.493 -2.375; H 3.764 1.320 -1.585; H 3.307 -1.062 0.820; H 4.113 -0.645 -0.692; H 2.932 -2.814 -0.947; H 2.169 -1.596 -1.995; H 0.367 -3.942 -1.104; H 0.166 -2.514 -2.158; H 0.392 -3.452 1.212; H 2.149 -3.335 1.055; O -0.015 0.166 -1.734; O -1.907 0.908 0.560; H 0.438 1.683 -2.369; H -2.731 0.530 0.205; H -1.981 1.878 0.550", "forms_compared_with_outer_waters": {"about": "Each is from its own search, and as DFT left it. Their free energies are by ωB97M-V and the learned potential's vibrations, and are unsure by about 10 kJ/mol. ", "forms": [{"form": "[NbO(C₁₀H₁₃N₂O₈)(H₂O)]", "spin": "singlet", "shape": "pentagonal bipyramidal", "donors": {"carboxyl O of C₁₀H₁₃N₂O₈": 3, "amine N of C₁₀H₁₃N₂O₈": 2, "O": 1, "H₂O": 1}, "the_ligands'_movable_protons_are_on": {"carboxyl O": 1}, "free_energy_kJ_per_mol": 0}, {"form": "[Nb(C₁₀H₁₂N₂O₈)(OH)]", "spin": "singlet", "shape": "pentagonal bipyramidal", "donors": {"carboxyl O of C₁₀H₁₂N₂O₈": 4, "amine N of C₁₀H₁₂N₂O₈": 2, "OH": 1}, "free_energy_kJ_per_mol": 20}]}, "its_clusters_with_outer_waters": [{"hydrogen_bonds_given_to_the_outer_waters": 2, "hydrogen_bonds_taken_from_them": 6, "ωB97M-V_charge_on_them_e": -0.06, "B3LYP-D4_bonds_to_the_centre_Å": {"carboxyl O of C₁₀H₁₃N₂O₈": [2.071, 2.108, 2.11], "amine N of C₁₀H₁₃N₂O₈": [2.367, 2.429], "O": [1.754], "H₂O": [2.087]}, "ωB97M-V_chemical_potential_less_that_with_no_outer_waters_kJ_per_mol": -31.1}], "the_first_cluster's_B3LYP-D4_atoms_Å": "Nb 0.000 0.000 0.000; O 0.515 1.917 0.589; C 1.635 2.256 1.168; O 1.777 3.295 1.802; C 2.747 1.240 1.013; N 2.408 0.308 -0.087; C 2.870 0.870 -1.397; C 2.297 2.234 -1.794; O 1.200 2.254 -2.527; O 2.858 3.278 -1.501; C 3.086 -1.018 0.087; C 2.303 -2.101 -0.617; N 0.932 -2.176 -0.041; C 0.024 -2.977 -0.891; C -1.401 -2.610 -0.523; O -1.515 -1.466 0.080; O -2.361 -3.331 -0.799; C 0.961 -2.740 1.340; C 0.880 -1.669 2.413; O 0.518 -0.501 1.981; O 1.105 -1.932 3.590; H 3.712 1.740 0.847; H 2.808 0.683 1.957; H 2.643 0.146 -2.186; H 3.959 1.003 -1.337; H 3.167 -1.223 1.161; H 4.112 -0.969 -0.308; H 2.809 -3.072 -0.503; H 2.208 -1.893 -1.690; H 0.200 -4.056 -0.778; H 0.175 -2.707 -1.945; H 0.094 -3.396 1.494; H 1.859 -3.356 1.486; O 0.158 -0.055 -1.746; O -1.807 1.030 0.177; H 0.756 1.366 -2.524; H -2.625 0.681 -0.305; H -1.859 2.050 0.125; O -2.140 0.053 -3.317; H -2.201 -0.682 -3.946; H -1.324 -0.113 -2.794; O -4.232 1.502 2.547; H -4.478 1.928 1.692; H -3.470 2.009 2.865; O -3.538 -1.154 2.134; H -2.768 -1.171 1.535; H -3.743 -0.197 2.264; O -2.233 3.556 0.001; H -2.020 3.862 -0.926; H -3.211 3.461 0.035; O -4.800 -2.027 -0.204; H -4.556 -1.746 0.708; H -4.027 -2.571 -0.470; O -1.533 4.473 -2.412; H -1.457 3.775 -3.104; H -0.616 4.768 -2.199; O -3.903 0.350 -1.223; H -3.419 0.188 -2.067; H -4.278 -0.522 -0.934; O -4.821 2.588 0.063; H -4.639 1.820 -0.529; H -5.699 2.920 -0.178; O -0.214 5.161 1.131; H 0.431 4.506 1.474; H -0.993 4.625 0.870; O -1.541 2.538 -4.399; H -0.669 2.446 -4.811; H -1.752 1.640 -4.052; O 0.891 5.421 -1.427; H 0.554 5.376 -0.500; H 1.592 4.742 -1.474; O -1.984 -5.846 -1.979; H -1.515 -5.688 -2.812; H -2.090 -4.953 -1.584"}], "run_times": ["a search by a learned potential (OrbMol-v2, with a cheap continuum), with single points by B3LYP-D4 in C-PCM water in PySCF, 2 runs (3 to 17 atoms): 18 to 141 s each on 8 vCPUs (AMD EPYC).", "relaxation of the likeliest forms by B3LYP-D4 in C-PCM water, in PySCF (14 atoms): 191 s on 8 vCPUs (AMD EPYC).", "a search by a learned potential (OrbMol-v2, with a cheap continuum), with single points and forces by B3LYP-D4 in C-PCM water in PySCF (17 atoms): 160 s on 8 vCPUs (Intel Xeon).", "relaxation of the likeliest forms by B3LYP-D4 in C-PCM water, in PySCF (3 atoms): 17 s on 4 vCPUs (AMD EPYC).", "vibrations by B3LYP-D4 in C-PCM water, in PySCF, 3 runs (3 to 11 atoms): 5 to 225 s each on 4 vCPUs (AMD EPYC).", "def2-TZVPD single points in PySCF, in four functionals in SMD water, and in ωB97M-V also in C-PCM and a vacuum, 5 runs (3 to 14 atoms): 11 to 434 s each on 4 vCPUs (AMD EPYC).", "vibrations by B3LYP-D4 in C-PCM water, in PySCF (14 atoms): 190 s on 16 vCPUs (AMD EPYC).", "a search for forms with more bound waters by a learned potential (OrbMol-v2, with a cheap continuum), with single points by B3LYP-D4 in C-PCM water in PySCF (17 atoms): 50 s on 8 vCPUs (AMD EPYC).", "a search of outer waters by a learned potential (OrbMol-v2, with a cheap continuum), 12 runs (44 to 74 atoms): 322 to 2,385 s each on 32 vCPUs (AMD EPYC, Intel Xeon).", "relaxation with outer waters by B3LYP-D4 in C-PCM water, in PySCF, 8 runs (44 to 50 atoms): 398 to 1,544 s each on 16 vCPUs (AMD EPYC, Intel Xeon).", "a search of outer waters by a learned potential (OrbMol-v2, with a cheap continuum), with a closed-shell stand-in for the centre, 6 runs (44 to 74 atoms): 892 to 1,821 s each on 32 vCPUs (AMD EPYC, Intel Xeon).", "def2-TZVPD single points in PySCF, in three functionals in SMD water, 4 runs (44 to 50 atoms): 698 to 1,120 s each on 16 vCPUs (AMD EPYC, Intel Xeon).", "vibrations with outer waters by B3LYP-D4 in C-PCM water, in PySCF, 26 runs (50 to 74 atoms): 1,294 to 6,286 s each on 32 vCPUs (AMD EPYC, Intel Xeon).", "a search by a learned potential (OrbMol-v2, with a cheap continuum), with single points by B3LYP-D4 in C-PCM water in PySCF, 2 runs (36 atoms): 658 to 1,252 s each on 16 vCPUs (AMD EPYC, Intel Xeon).", "relaxation of the likeliest forms by B3LYP-D4 in C-PCM water, in PySCF, 4 runs (36 to 38 atoms): 782 to 1,344 s each on 16 vCPUs (AMD EPYC, Intel Xeon).", "def2-TZVPD single points in PySCF, in four functionals in SMD water, and in ωB97M-V also in C-PCM and a vacuum, 12 runs (35 to 38 atoms): 696 to 2,283 s each on 16 vCPUs (AMD EPYC, Intel Xeon).", "a search by a learned potential (OrbMol-v2, with a cheap continuum), with single points and forces by B3LYP-D4 in C-PCM water in PySCF, 2 runs (36 to 47 atoms): 1,677 to 2,781 s each on 16 vCPUs (AMD EPYC).", "vibrations by B3LYP-D4 in C-PCM water, in PySCF, 7 runs (35 to 38 atoms): 1,099 to 3,131 s each on 32 vCPUs (AMD EPYC, Intel Xeon).", "relaxation with outer waters by B3LYP-D4 in C-PCM water, in PySCF, 10 runs (71 to 74 atoms): 1,025 to 2,694 s each on 32 vCPUs (AMD EPYC, Intel Xeon).", "def2-TZVPD single points in PySCF, in three functionals in SMD water, 8 runs (71 to 74 atoms): 1,283 to 2,039 s each on 60 vCPUs (AMD EPYC, Intel Xeon)."]}